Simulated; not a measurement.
{"material": "amorphous SiO₂/largely crystalline HfO₂ with an oxide layer of 75% Gd and 25% Ca", "family": "dipole layers between amorphous silica and largely crystalline hafnia", "design": {"dopant": "Gd", "codopant": "Ca", "share": 25}, "added_cations_1e14_per_cm2": {"Ca": 1.81, "Gd": 5.44}, "method": "Learned potentials made this structure. NEP89 quenched the two films, and PET-MAD relaxed them, and then, with every mass set to 25 u, melted the middle of the stack at 5000 K, held it at 3200 K for 4.5 ps, cooled it to 1400 K in 9 ps and then to 100 K, and relaxed it. r²SCAN in VASP at 420 eV (PAW, Γ point, dipole correction) then relaxed it for up to 12 steps, towards 0.12 eV/Å. Atoms tagged 0 stayed where the potentials put them, and those tagged 2 moved as one body. A threshold shift is the vacuum step of a blank, which is the same stack with a layer of HfO₂, less this stack's. The learned potential is poor for open 4f shells, so it melted Y in place of Gd, and only the DFT relaxation tells the two apart. There Gd is trivalent, with its 4f electrons held in the core, so their levels are left out of the gap. Our DFT code has no PAW file of Eu, Gd or Yb with 4f in the core, so VASP calculated these cells. The undoped ones are our DFT code's.", "check_against_measurements": "This method missed its check: for six elements, differences between mean shifts were 0.32 V off, where 0.25 was allowed and predicting no change gives 0.44. That supports a large change's direction, and not its size. The other quantities are unchecked. No measured shift was compared for Ca. Measured with Gd alone, in other stacks: about −0.35 V from a cap of unknown dose, though +0.11 V without the gate's silicon overlayer (Caraveo-Frescas et al., Applied Physics Letters, 2012).", "limits": "There is no silicon channel, gate metal or fixed charge, and the layer was put at the interface by hand. The potentials have no explicit long-range electrostatics. PET-MAD's energies favour large dipoles more than r²SCAN's do, so it probably exaggerates differences between layers. The slab's free faces can set its gap. The melt's height is fixed by an assumed volume for each oxide, which the added thickness mostly repeats.", "note": "This is one small glass. Its step scatters from glass to glass by 0.6 to 1.2 V, depending on the layer, so only the mean of many is a prediction. A state's shares are of its weight inside VASP's PAW spheres, and another division would give other shares.", "zero_of_the_shifts": "The blank only adds HfO₂ to HfO₂, which should shift nothing, yet its vacuum step lies 0.26 ± 0.05 V from that of the stack with no layer, for an unknown cause. So the zero of these shifts is unsure by about that much, and those from the blank were mostly more negative than the measured ones.", "threshold_shift_of_all_cells_V": {"mean": -0.67, "standard_error": 0.079, "cells": 127, "mean_from_the_stack_with_no_layer": -0.409}, "r2SCAN": {"vacuum_step_hafnia_less_silica_eV": 0.36, "slab_gap_eV": 4.072, "highest_filled_state_shares": {"O": 0.9, "Si": 0.0, "Hf": 0.06, "Ca": 0.0, "Gd": 0.04}, "lowest_empty_state_shares": {"O": 0.51, "Si": 0.32, "Hf": 0.01, "Ca": 0.04, "Gd": 0.12}, "threshold_shift_V": -0.814, "largest_force_left_eV_per_angstrom": 0.086, "dopants": {"Ca": {"effective_coordination_number": 4.33, "oxygen_bond_angstrom": 2.364, "share_of_its_oxygens_on_Si": 0.78, "share_of_its_oxygens_on_Hf": 0.22}, "Gd": {"effective_coordination_number": 4.78, "oxygen_bond_angstrom": 2.269, "share_of_its_oxygens_on_Si": 0.52, "share_of_its_oxygens_on_Hf": 0.52}}, "Si_O_Si_bridges": 39, "oxygens_on_one_Si": 18, "O_O_bonds": 0}, "structure_from_the_learned_potentials": {"cell_angstrom": [10.5, 10.5, 30.0], "elements": "O O Si Si Si O O O Si O O Si O O Si O Si O Si Si O O O O O Si O Si O O O O Si O Si Si O O Si O O O O Si O O O O O O Si O O Si O O O O O O Si O Si O Si Si O O O Si Si O O O O O O O Hf O O Hf O Hf O Hf Hf O Hf O Hf Hf O O Hf O O O Hf O O O O O O Hf O O Hf O O Hf O O Hf O Hf O Hf O Hf Hf Hf O Hf O Hf O O O Hf O O O O O O O O O Hf O O Hf O O O Ca O O Gd O Gd O Gd Gd O O Gd Gd Ca O O", "tags": "1110001110011001101110100001111000000010001001111010111100111110101110002211112111212211122112112221222112211121111121111221221112121211221111121111111111111111111", "positions_angstrom": [[5.158, 9.085, 11.108], [9.627, 0.62, 11.057], [0.775, 6.319, 11.385], [5.177, 0.056, 7.232], [10.236, 8.836, 7.617], [8.065, 0.122, 8.931], [2.124, 3.026, 13.666], [3.654, 0.616, 10.652], [8.693, 0.928, 15.27], [1.141, 4.42, 8.011], [4.697, 5.555, 6.051], [0.741, 3.743, 13.33], [9.139, 0.411, 13.768], [2.021, 5.082, 5.646], [1.091, 3.98, 6.445], [2.032, 7.182, 11.786], [6.03, 2.091, 14.435], [6.965, 6.523, 7.194], [9.028, 9.949, 10.067], [4.591, 4.061, 9.565], [0.885, 6.066, 9.761], [5.476, 10.496, 8.794], [8.12, 6.73, 9.608], [4.266, 1.364, 6.832], [8.49, 2.088, 7.202], [3.159, 6.142, 6.177], [2.283, 10.496, 5.861], [5.206, 10.488, 10.391], [0.74, 4.777, 12.021], [1.769, 2.285, 10.76], [7.104, 6.699, 12.11], [9.384, 10.019, 6.821], [2.674, 8.983, 6.375], [4.204, 9.258, 6.952], [2.622, 1.268, 6.845], [8.585, 3.684, 6.858], [8.774, 4.814, 8.038], [2.877, 6.382, 7.764], [2.801, 1.692, 9.724], [6.706, 0.15, 6.625], [2.934, 7.616, 5.493], [1.292, 8.655, 7.206], [7.043, 0.954, 15.078], [8.154, 0.487, 7.353], [1.854, 2.555, 6.266], [8.268, 8.899, 11.009], [3.277, 5.001, 9.827], [9.043, 10.321, 16.405], [5.389, 3.734, 10.932], [9.471, 7.399, 7.425], [0.942, 6.77, 17.38], [7.084, 4.106, 6.267], [7.987, 3.099, 10.785], [10.099, 0.917, 12.597], [6.126, 1.139, 11.098], [3.074, 9.37, 13.588], [10.009, 3.853, 6.012], [5.543, 4.683, 8.415], [6.891, 1.717, 17.983], [9.758, 6.839, 11.709], [8.235, 7.255, 11.155], [6.529, 2.829, 13.05], [1.482, 9.484, 14.004], [2.164, 1.002, 8.404], [6.606, 2.684, 11.388], [2.068, 5.464, 8.827], [10.256, 2.537, 12.681], [3.92, 2.68, 9.077], [0.286, 8.16, 16.927], [8.352, 6.4, 8.057], [6.032, 5.204, 6.941], [10.206, 9.215, 9.198], [9.372, 3.397, 22.863], [1.866, 10.257, 22.244], [9.899, 1.778, 21.001], [5.196, 9.228, 19.915], [4.114, 0.129, 17.889], [3.416, 8.35, 16.816], [3.308, 8.658, 22.692], [1.962, 6.848, 18.641], [1.394, 1.585, 17.41], [5.956, 7.389, 20.435], [9.95, 8.741, 24.507], [5.882, 3.82, 21.52], [1.896, 1.662, 24.169], [3.077, 1.621, 22.506], [7.774, 0.016, 18.386], [5.093, 5.826, 21.658], [5.98, 3.37, 17.494], [4.125, 3.439, 22.658], [8.683, 1.478, 22.658], [0.403, 10.492, 20.511], [1.828, 9.998, 18.914], [6.807, 4.813, 23.403], [5.849, 0.134, 21.456], [5.954, 3.327, 15.466], [9.762, 7.091, 22.621], [7.209, 7.804, 24.434], [5.934, 6.677, 23.482], [4.008, 3.026, 17.814], [9.877, 10.232, 22.367], [1.501, 3.613, 22.369], [1.977, 8.709, 24.322], [6.811, 2.078, 21.925], [4.674, 5.434, 16.936], [0.623, 6.984, 24.082], [1.72, 6.873, 22.384], [1.873, 1.706, 20.507], [0.531, 10.218, 17.176], [2.627, 5.236, 20.664], [1.889, 5.088, 24.392], [3.544, 8.77, 18.827], [1.824, 3.806, 18.745], [4.69, 1.198, 14.274], [3.612, 4.959, 18.87], [5.433, 7.785, 15.374], [8.716, 5.301, 22.624], [1.404, 10.343, 15.357], [0.604, 3.399, 20.359], [7.528, 6.97, 19.186], [1.091, 6.978, 20.524], [3.02, 5.234, 22.683], [0.508, 3.446, 24.063], [7.732, 4.56, 20.878], [8.379, 8.6, 23.029], [9.892, 1.48, 24.351], [3.762, 6.644, 15.678], [10.245, 5.35, 20.68], [9.791, 0.15, 18.781], [7.376, 10.394, 23.027], [2.984, 1.554, 18.712], [9.913, 5.271, 24.404], [7.497, 10.229, 20.31], [5.393, 8.449, 22.245], [7.446, 7.04, 21.973], [2.843, 8.244, 20.755], [3.938, 6.824, 23.744], [4.304, 0.082, 22.93], [5.311, 4.119, 19.591], [7.388, 4.767, 17.671], [8.632, 5.183, 19.168], [10.483, 8.516, 20.347], [4.417, 1.421, 20.682], [0.684, 10.33, 23.957], [10.17, 5.768, 17.627], [6.666, 9.207, 17.357], [4.17, 6.13, 13.799], [10.101, 3.263, 10.406], [1.042, 0.153, 12.814], [1.739, 6.115, 16.118], [3.009, 1.307, 12.823], [9.695, 3.45, 18.859], [4.994, 9.835, 16.003], [4.581, 6.866, 19.053], [3.981, 7.736, 12.343], [10.022, 6.639, 14.907], [0.092, 4.517, 14.581], [7.979, 6.444, 15.28], [6.774, 6.971, 16.984], [0.268, 3.457, 16.9], [6.47, 5.48, 13.825], [9.36, 2.291, 15.742], [0.57, 8.205, 13.95]]}, "structure_after_r2SCAN": {"cell_angstrom": [10.5, 10.5, 30.0], "elements": "O O Si Si Si O O O Si O O Si O O Si O Si O Si Si O O O O O Si O Si O O O O Si O Si Si O O Si O O O O Si O O O O O O Si O O Si O O O O O O Si O Si O Si Si O O O Si Si O O O O O O O Hf O O Hf O Hf O Hf Hf O Hf O Hf Hf O O Hf O O O Hf O O O O O O Hf O O Hf O O Hf O O Hf O Hf O Hf O Hf Hf Hf O Hf O Hf O O O Hf O O O O O O O O O Hf O O Hf O O O Ca O O Gd O Gd O Gd Gd O O Gd Gd Ca O O", "tags": "1110001110011001101110100001111000000010001001111010111100111110101110002211112111212211122112112221222112211121111121111221221112121211221111121111111111111111111", "positions_angstrom": [[5.255, 9.222, 11.136], [9.642, 0.724, 10.966], [0.812, 6.462, 11.334], [5.177, 0.056, 7.232], [10.236, 8.836, 7.617], [8.065, 0.122, 8.931], [2.023, 3.221, 13.724], [3.697, 0.743, 10.646], [8.733, 1.107, 15.152], [1.141, 4.42, 8.011], [4.697, 5.555, 6.051], [0.667, 3.928, 13.277], [9.136, 0.58, 13.643], [2.021, 5.082, 5.646], [1.091, 3.98, 6.445], [2.071, 7.356, 11.648], [6.104, 2.324, 14.37], [6.965, 6.523, 7.194], [9.051, 9.995, 10.061], [4.571, 4.089, 9.551], [0.873, 6.106, 9.714], [5.476, 10.496, 8.794], [8.146, 6.766, 9.597], [4.266, 1.364, 6.832], [8.49, 2.088, 7.202], [3.159, 6.142, 6.177], [2.283, 10.496, 5.861], [5.248, 10.604, 10.395], [0.803, 4.925, 11.963], [1.768, 2.412, 10.697], [7.11, 6.756, 12.066], [9.384, 10.019, 6.821], [2.674, 8.983, 6.375], [4.204, 9.258, 6.952], [2.622, 1.268, 6.845], [8.585, 3.684, 6.858], [8.774, 4.814, 8.038], [2.877, 6.382, 7.764], [2.798, 1.75, 9.698], [6.706, 0.15, 6.625], [2.934, 7.616, 5.493], [1.292, 8.655, 7.206], [7.085, 1.173, 14.997], [8.154, 0.487, 7.353], [1.854, 2.555, 6.266], [8.29, 8.961, 11.013], [3.264, 5.024, 9.832], [9.071, 10.493, 16.279], [5.357, 3.779, 10.918], [9.471, 7.399, 7.425], [0.972, 7.052, 17.225], [7.084, 4.106, 6.267], [7.992, 3.251, 10.639], [10.107, 1.092, 12.486], [6.196, 1.264, 11.032], [3.099, 9.601, 13.53], [10.009, 3.853, 6.012], [5.543, 4.683, 8.415], [6.933, 1.945, 17.878], [9.784, 6.938, 11.684], [8.252, 7.321, 11.138], [6.64, 2.996, 12.972], [1.494, 9.71, 13.908], [2.164, 1.002, 8.404], [6.655, 2.809, 11.322], [2.068, 5.464, 8.827], [10.23, 2.72, 12.558], [3.889, 2.739, 9.001], [0.41, 8.479, 16.779], [8.352, 6.4, 8.057], [6.032, 5.204, 6.941], [10.206, 9.215, 9.198], [9.407, 3.707, 22.656], [1.902, 10.568, 22.037], [9.919, 2.083, 20.804], [5.219, 9.52, 19.715], [4.106, 0.366, 17.676], [3.47, 8.517, 16.664], [3.344, 8.968, 22.486], [2.004, 7.102, 18.474], [1.449, 1.858, 17.283], [5.998, 7.704, 20.26], [9.986, 9.052, 24.3], [5.951, 4.152, 21.368], [1.932, 1.973, 23.962], [3.113, 1.932, 22.299], [7.793, 0.218, 18.202], [5.146, 6.139, 21.471], [6.018, 3.594, 17.429], [4.161, 3.75, 22.452], [8.719, 1.789, 22.451], [0.433, 10.798, 20.339], [1.87, 10.282, 18.765], [6.843, 5.124, 23.196], [5.883, 0.424, 21.264], [6.039, 3.575, 15.383], [9.798, 7.402, 22.415], [7.245, 8.115, 24.227], [5.969, 6.988, 23.275], [4.046, 3.283, 17.677], [9.912, 10.543, 22.16], [1.537, 3.924, 22.162], [2.013, 9.02, 24.116], [6.83, 2.368, 21.692], [4.681, 5.68, 16.776], [0.658, 7.294, 23.876], [1.756, 7.183, 22.177], [1.88, 2.011, 20.321], [0.574, 10.525, 17.064], [2.692, 5.565, 20.48], [1.925, 5.399, 24.185], [3.581, 9.034, 18.649], [1.856, 4.126, 18.589], [4.728, 1.486, 14.202], [3.641, 5.236, 18.718], [5.333, 7.97, 15.035], [8.752, 5.611, 22.417], [1.423, 10.619, 15.227], [0.624, 3.692, 20.178], [7.564, 7.272, 19.016], [1.126, 7.273, 20.339], [3.056, 5.544, 22.476], [0.544, 3.756, 23.856], [7.773, 4.876, 20.689], [8.415, 8.911, 22.822], [9.928, 1.791, 24.144], [3.712, 6.805, 15.515], [10.283, 5.655, 20.494], [9.802, 0.428, 18.626], [7.412, 10.705, 22.82], [3.064, 1.798, 18.58], [9.948, 5.582, 24.197], [7.518, 10.438, 20.125], [5.429, 8.759, 22.038], [7.478, 7.354, 21.783], [2.898, 8.531, 20.564], [3.974, 7.135, 23.537], [4.34, 0.392, 22.724], [5.336, 4.391, 19.444], [7.38, 5.016, 17.578], [8.677, 5.499, 18.984], [10.547, 8.822, 20.178], [4.398, 1.653, 20.448], [0.72, 10.641, 23.75], [10.142, 6.124, 17.454], [6.637, 9.459, 17.141], [4.095, 6.14, 13.695], [10.122, 3.508, 10.312], [1.057, 0.352, 12.702], [1.722, 6.301, 15.982], [3.005, 1.564, 12.818], [9.737, 3.773, 18.679], [4.952, 10.049, 15.754], [4.65, 7.143, 18.868], [4.04, 7.893, 12.358], [9.942, 6.882, 14.815], [-0.048, 4.754, 14.452], [7.893, 6.687, 15.189], [6.641, 7.203, 16.874], [0.349, 3.731, 16.732], [6.426, 5.608, 13.822], [9.458, 2.448, 15.594], [0.602, 8.422, 13.834]]}, "run_times": ["melt and quench of 2 cells with the learned potential PET-MAD, 64 runs (163 atoms): 2,271 to 5,568 s each on 4 vCPUs (AMD EPYC, Intel Xeon).", "r²SCAN relaxation in VASP, 127 runs (163 atoms): 936 to 10,244 s each on 16 vCPUs (AMD EPYC, Intel Xeon).", "HSE06 single point in VASP, 4 runs (163 atoms): 1,462 to 2,427 s each on 16 vCPUs (AMD EPYC, Intel Xeon)."]}